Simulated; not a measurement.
{"formula": "KGaZrBr6", "space_group": "P-31c", "property": "band gap", "method": {"name": "HSE06, without phonons or spin–orbit coupling, but for the values that name the coupling", "program": "dft", "known_error": "In our tests on 31 oxides and halides of Zn, Cd, Ga, In, Ge, Sn or Sb, HSE06's gap was nearly always narrower than the measured one, by 0.55 eV on average."}, "notes": ["HSE06's band edges were sought on its k-mesh, at points where the ground state's bands lie at or near their edges, and where its own levels pointed to a narrower gap. So a place that symmetry doesn't fix is usually taken from those bands, and is only rough.", "Coordinates of k are in the reciprocal axes of the conventional cell."], "structure": {"cell": {"a": 7.466, "c": 12.864}, "sites": [["K", "2b", 0, 0, 0], ["Ga", "2c", "1/3", "2/3", 0.25], ["Zr", "2d", "2/3", "1/3", 0.25], ["Br", "12i", 0.039, 0.3844, 0.632]], "relaxed_in": "r²SCAN+rVV10", "starting_structure": "a calculated one from the Alexandria database"}, "values": {"band_gap_eV": 2.91, "gap_type": "direct", "valence_top_at": "near k = (0.37, −0.19, 0.15)", "conduction_bottom_at": "near k = (0.37, −0.19, 0.15)", "least_direct_gap_eV": 2.91, "band_gap_with_spin_orbit_eV": 2.87}, "ground_state": {"method": "r²SCAN+rVV10", "program": "dft", "energy_above_hull_meV_per_atom": 56, "band_gap_eV": 2.34, "magnetic_order": "none"}, "notes_on_the_results": {"notes": ["The gap with spin–orbit coupling is HSE06's, less the 0.04 eV that the coupling takes from the gap in r²SCAN on this structure."]}, "run_times": {"this_property": ["HSE06 single point with band energies (18 atoms, 18 k-points, bands at 5 k-points): 80 s on 16 vCPUs (Intel Xeon).", "r²SCAN single point, 2 runs (18 atoms): 10 s (18 k-points) and 19 s (75 k-points) on 4 vCPUs (Intel Xeon).", "r²SCAN single point with band energies, 3 runs (18 atoms, 18 k-points): from 9 s (bands at 26 k-points) to 12 s (bands at 24 k-points) on 16 vCPUs (Intel Xeon), summing to 31 s.", "r²SCAN+SOC single point with band energies (18 atoms, 18 k-points, with a search for the band edges over many further k-points): 16 s on 16 vCPUs (AMD EPYC).", "Together these used 36 vCPU-minutes.", "Of these, the runs added for a study of the band edges with spin–orbit coupling (methods run: r²SCAN, r²SCAN+SOC) used 14 vCPU-minutes.", "A calculation may also rest on runs that weren't added for it."]}}